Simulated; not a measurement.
{"material": "Pt₂Ga", "family": "compounds of solder joints and wire bonds", "design": {"compound": "Pt2Ga", "pad": "Pt", "solder": "Ga"}, "formula": "Pt2Ga", "started_from": "a measured structure of the plain compound (Metall (Berlin) 28, 1160, 1974; Crystallography Open Database 1523391)", "space_group_of_that_start": "Pmma", "method": "r²SCAN, at 0 K, with the cell and atoms relaxed and without spin–orbit coupling", "check_against_measurements": {"summary": "For plain compounds the change of volume passed its check against diffraction, where differences between two missed by 1.6 percentage points (root mean square, 106 crystals), or 2.1 for those of Fe and Co (19). Differences in the heat missed calorimetry's by 11 kJ for each mole of atoms on 44 crystals, and by 9 on 8 of Fe and Co. Young's modulus was compared with measurements on 15, one of them calculated in another structure, while Fe₃Al, tried later, gave no value. The energy above rivals is unchecked.", "properties": {"change of volume": {"bar": "met", "least_change_taken_as_resolved": "2.2 percentage points"}, "heat of reaction": {"bar": "missed, with an error in a change of 11 kJ for each mole of atoms, against a bar of 8 and 27 for predicting no change", "least_change_taken_as_resolved": "11.1 kJ/mol of atoms"}, "Young's modulus": {"bar": "missed, with an error in a ratio of a factor of 1.33, against a bar of 1.22 and 1.58 for predicting no change", "least_change_taken_as_resolved": "34%"}}}, "warnings": "The compound is in the lowest of the ordered structures that were tried, which isn't always the one that is known, and it may form only when hot or under pressure. Most measured compounds of Cu, Ni, Fe and Co give out more heat than is calculated, so a positive heat needn't mean that one doesn't form. The rivals are the elements and a list of binary compounds, calculated in the same way, with no solid solutions or ternary compounds. Phonons aren't tested.", "volume_change_on_forming_from_the_solid_elements_percent": -10.05, "heat_of_formation_kJ_per_mole_of_atoms": -55.33, "energy_above_its_rivals_kJ_per_mole_of_atoms": -2.06, "rivals_lowest_mixture_by_shares_of_the_atoms": {"Pt3Ga": 0.333, "Pt5Ga3": 0.667}, "largest_move_of_an_atom_on_relaxing_angstrom": 0.27, "largest_strain_of_the_cells_shape_percent": 0.4, "passes_the_test_of_stability": true, "test_of_stability": "On relaxing, no atom moves by over 0.6 Å and the cell's shape strains by at most 12%. The crystal also lies at most 5 kJ for each mole of atoms above its rivals, or, if the compound without additives already lies above its own rivals, at most 5 kJ more than that.", "volume_cubic_angstrom_per_atom": 14.924, "density_g_per_cm3": 17.057, "structure_before_relaxing": {"cell_angstrom": [[16.44, 0.0, 0.0], [0.0, 3.922, 0.0], [0.0, 0.0, 5.488]], "symbols": ["Pt", "Pt", "Pt", "Pt", "Pt", "Pt", "Pt", "Pt", "Pt", "Pt", "Pt", "Pt", "Pt", "Pt", "Pt", "Pt", "Ga", "Ga", "Ga", "Ga", "Ga", "Ga", "Ga", "Ga"], "fractional_positions": [[0.0, 0.0, 0.0], [0.5, 0.0, 0.0], [0.25, 0.5, 0.219], [0.75, 0.5, 0.781], [0.162, 0.0, 0.468], [0.838, 0.0, 0.532], [0.338, 0.0, 0.468], [0.662, 0.0, 0.532], [0.166, 0.0, 0.958], [0.834, 0.0, 0.042], [0.334, 0.0, 0.958], [0.666, 0.0, 0.042], [0.076, 0.5, 0.716], [0.924, 0.5, 0.284], [0.424, 0.5, 0.716], [0.576, 0.5, 0.284], [0.0, 0.0, 0.5], [0.5, 0.0, 0.5], [0.25, 0.5, 0.716], [0.75, 0.5, 0.284], [0.087, 0.5, 0.228], [0.913, 0.5, 0.772], [0.413, 0.5, 0.228], [0.587, 0.5, 0.772]]}, "structure_after_relaxing": {"cell_angstrom": [[16.5455, -0.0, 0.0], [0.0, 3.9218, 0.0], [0.0, 0.0, 5.5198]], "symbols": ["Pt", "Pt", "Pt", "Pt", "Pt", "Pt", "Pt", "Pt", "Pt", "Pt", "Pt", "Pt", "Pt", "Pt", "Pt", "Pt", "Ga", "Ga", "Ga", "Ga", "Ga", "Ga", "Ga", "Ga"], "fractional_positions": [[0.0, 0.0, 0.0], [0.5, -0.0, 0.0], [0.25, 0.5, 0.23536], [0.75, 0.5, 0.76464], [0.15507, -0.0, 0.44842], [0.84493, 0.0, 0.55158], [0.34493, -0.0, 0.44842], [0.65507, 0.0, 0.55158], [0.16815, 0.0, 0.94189], [0.83185, 0.0, 0.05811], [0.33185, -0.0, 0.94189], [0.66815, 0.0, 0.05811], [0.06867, 0.5, 0.70488], [0.93133, 0.5, 0.29512], [0.43133, 0.5, 0.70488], [0.56867, 0.5, 0.29512], [0.0, 0.0, 0.5], [0.5, -0.0, 0.5], [0.25, 0.5, 0.70677], [0.75, 0.5, 0.29323], [0.09329, 0.5, 0.18295], [0.90671, 0.5, 0.81705], [0.40671, 0.5, 0.18295], [0.59329, 0.5, 0.81705]]}, "hill_moduli_GPa": {"young": 198.2, "bulk": 210.0, "shear": 73.8}, "elastic_constants_in_the_relaxed_structures_axes_GPa": [[293.7, 170.6, 145.1, 0.0, -0.0, -0.0], [170.6, 301.8, 174.1, 0.0, -0.0, -0.0], [145.1, 174.1, 317.3, 0.0, -0.0, -0.0], [0.0, 0.0, 0.0, 91.0, -0.0, 0.0], [-0.0, -0.0, -0.0, -0.0, 54.7, 0.0], [-0.0, -0.0, -0.0, 0.0, 0.0, 90.6]], "elasticity": "Voigt order xx, yy, zz, yz, xz, xy, with engineering shears, from stresses under strains of about 1% with the atoms relaxed. The moduli are Hill's means for random grains.", "run_times": ["r²SCAN relaxation of the cell, 2 runs (24 atoms): 206 to 433 s each on 16 vCPUs (AMD EPYC, Intel Xeon).", "r²SCAN relaxation in a strained cell, 9 runs (24 atoms): 386 to 634 s each on 16 vCPUs (AMD EPYC).", "r²SCAN bands in the DFT code (24 atoms): 42 s on 16 vCPUs (AMD EPYC)."]}